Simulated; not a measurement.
{"formula": "Rb2OsOCl5", "space_group": "I4mm", "property": "magnetic ground state among collinear orders", "method": {"name": "r²SCAN+rVV10", "program": "dft", "known_error": "On insulators without a U in our tests, it told rightly whether a magnet has a net moment or is an antiferromagnet in 124 of 135, missed measured ordered moments by 0.4 μB on average, and gave an order to 9 of 22 that really have none. Its competing phases and elements may have used any of our builds. Put on one zero, their energies agreed within 0.13 meV per atom in nine of ten, but about one magnetic run in fifty ended in another state."}, "notes": ["The moments are spins alone, and a site's is that within a sphere whose radius is about 0.4 of its atom's shortest bond. That holds only a third to three quarters of a 4d or 5d ion's spin.", "The values with spin–orbit coupling rest on a further run, with no atom moved and the spins started along c. All the others leave it out.", "Without a U, the gap in r²SCAN+rVV10 of a compound with moments on an open d shell can be several times too narrow.", "The magnetic orders were compared without spin–orbit coupling, which is strong on Os, and can change which is lowest."], "caution": "Some of these results are doubtful; see the notes after them.", "structure": {"cell": {"a": 6.994, "c": 9.43}, "sites": [["Rb", "4b", 0, 0.5, 0], ["Os", "2a", 0, 0, 0.235], ["O", "2a", 0, 0, 0.0522], ["Cl", "2a", 0, 0, 0.4922], ["Cl", "8c", 0.2385, 0.2385, 0.2512]], "relaxed_in": "r²SCAN+rVV10", "starting_structure": "a calculated one from the Alexandria database"}, "values": {"magnetic_order": "antiferromagnetic", "kind_of_order_is_decided_in_this_method": true, "net_moment_μB_per_formula_unit": 0.0, "site_moments_μB": {"Os": [0.31, -0.31], "O": [0.26, -0.26]}, "with_spin_orbit": {"sizes_of_spin_moments_μB": {"Os": 0.33, "O": 0.29}}, "without_it_on_the_same_k_points": {"sizes_of_spin_moments_μB": {"Os": 0.31, "O": 0.26}}, "list_of_orders_from_another_structure_or_filling": [{"order": "spins opposed in half of the Os–Os pairs at 6.80 Å and half at 7.01 Å", "energy_meV_per_magnetic_atom": -45}, {"order": "the ground state's order (spins opposed in half of the Os–Os pairs at 6.80 Å and all at 7.01 Å)", "energy_meV_per_magnetic_atom": -33}, {"order": "parallel spins", "energy_meV_per_magnetic_atom": 0}, {"order": "spins opposed in all of the Os–Os pairs at 6.80 Å and none at 7.01 Å", "energy_meV_per_magnetic_atom": 49}]}, "ground_state": {"method": "r²SCAN+rVV10", "program": "dft", "energy_above_hull_meV_per_atom": 40}, "notes_on_the_results": {"notes": ["By their coarse meshes of k-points, the list's energies can be several meV off.", "Spins are opposed in half of the Os–Os pairs at 6.83 Å and in all at 6.99 Å. The spins form alternating (110) layers, 4.9 Å apart. With its spins parallel, the net moment is 1.00 μB per formula unit, which counts the spin outside the spheres too.", "This is the lowest state found from seven collinear starts. The list's distances and energies, per Os, are from rougher runs with fewer k-points, on the structure to which parallel spins first relaxed. With the two compared states relaxed and with the full k-points, this state lies 2.9 meV per Os below parallel spins. The order that is lowest in the list ends 23 meV per Os above this one. It seems to lack the change of structure that this one has. So that difference may be no coupling of the spins, and the pattern of the opposed spins is in doubt. The list leaves out the state without moments, which lies at +217. In the list, the states at 0 and +49 are metals.", "The starting structure's symmetry leaves electrons in a partly filled degenerate level, which this order's lower symmetry splits. Parallel spins weren't found with the same distortion, so the small difference between the two may hold more than a coupling of the spins.", "In its magnetic order, a distortion strains the crystal by up to 2.6% and shifts atoms by up to 0.07 Å, which is averaged out in the structure that is given.", "The list is from before parallel spins gained 64 meV per Os, so its differences hold much of that gain, and aren't couplings of the spins."]}}